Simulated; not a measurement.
{"formula": "FePO4", "space_group": "P2_1/c", "property": "refractive index and optical absorption", "method": {"name": "r²SCAN+U by independent particles, moved to HSE06's gap, without excitons, local fields, phonons or spin–orbit coupling", "program": "dft", "known_error": "We have no test on magnets, and in our tests on 54 other crystals with direct gaps over 1.2 eV, it missed the refractive index measured below the gap by 3% on average."}, "notes": ["In a magnet one shift for all transitions is crude, and those within an ion's own shell, which colour many such crystals, are missing.", "The onsets share the error of HSE06's gap. In our tests on 44 magnetic insulators of 3d metals, HSE06 missed the measured gap, mostly an edge of absorption, by 0.7 eV on average, and was usually too wide.", "The remaining notes are on the crystal's structure and ground state.", "A crystal with this formula and space group has been made, but this one began from another, predicted structure, and needn't have the same arrangement of atoms.", "In our tests on oxides, the gap in r²SCAN with a U missed measured ones by 0.5 eV on average, and was about as often too wide as too narrow.", "r²SCAN+U can choose the wrong magnetic order, or give one to a crystal that really has none."], "caution": "The crystal's structure or ground state is in some doubt; see the notes after the results.", "structure": {"cell": {"a": 5.253, "b": 10.071, "c": 9.488, "beta": 119.64}, "sites": [["Fe", "4e", 0.187, 0.178, 0.4546], ["P", "4e", 0.1416, 0.6194, 0.8352], ["O", "4e", 0.0807, 0.6554, 0.9731], ["O", "4e", 0.1046, 0.1692, 0.8279], ["O", "4e", 0.1646, 0.032, 0.3266], ["O", "4e", 0.4309, 0.685, 0.8695]], "relaxed_in": "r²SCAN+U (U = 2.5 eV on Fe)", "starting_structure": "a calculated one from the Alexandria database"}, "values": {"refractive_index_at_long_wavelengths": 1.57, "electronic_permittivity": 2.45, "refractive_index_at_589_nm": 1.6, "refractive_index_at_589_nm_by_polarisation": {"nearly perpendicular to the ab plane": 1.59, "along b": 1.6, "at 7° from a": 1.6}, "birefringence_at_long_wavelengths": 0.009, "birefringence_at_589_nm": 0.011, "abbe_number": 22, "onset_of_direct_absorption_at_1_per_μm_eV": 4.44, "onset_above_band_gap_eV": 0.01, "onset_of_direct_absorption_at_10_per_μm_eV": 4.51, "direct_absorption_at_589_nm_per_μm": 0, "efficiency_of_an_ideal_solar_cell_0.5_μm_thick_by_direct_absorption_percent": 0.0}, "measured": ["Measured on FePO4 (heterosite, Pnma): refractive index 1.91 (at 589 nm, greatest principal value, natural mineral, may contain Mn).", "Measured on FePO4 (heterosite, Pnma): refractive index 1.86 (at 589 nm, least principal value, natural mineral, may contain Mn).", "Measured on FePO4 (heterosite, Pnma): refractive index 1.89 (at 589 nm, middle principal value, natural mineral, may contain Mn).", "Measured on FePO4 (phase not stated): refractive index 1.77 (at 589 nm, greatest principal value)."], "ground_state": {"method": "r²SCAN+U", "program": "dft", "energy_above_hull_meV_per_atom": 35, "magnetic_order": "antiferromagnetic"}, "notes_on_the_results": {"notes": ["Every transition is moved up by 1.18 eV, which makes the least direct gap 4.43 eV, as in HSE06. That is also its band gap, to within 0.02 eV.", "The transition across r²SCAN+U's least direct gap is forbidden or nearly so: its Kane energy 2|p|²/m is under 0.01 eV. No transition at that point up to 3.0 eV higher has a mean Kane energy of 1 eV. But absorption is strong just above that gap, so the transition across the least direct gap doesn't describe the edge.", "The polarisations' onsets lie close together: their spread, from where one reaches 1 per μm to where all do, is 0.03 eV.", "Up to 11 eV, the mean ε₂, smoothed by 0.1 eV, has peaks of 2.7 at 5.2 eV and 1.1 at 6.6 eV.", "The remaining notes are on the crystal's structure and ground state.", "The crystal lies 35 meV per atom above another structure of this formula, one from the Materials Project in space group P-1.", "Another structure of this formula, a measured one (COD 1518115) in space group P3_121, lies 19 meV per atom below the crystal."]}, "run_times": {"this_property": ["HSE06 single point with band energies (48 atoms, 6 k-points, bands at 6 k-points, spin-polarised): 66 s on 32 vCPUs (Intel Xeon).", "r²SCAN+U single point with independent-particle optics (48 atoms, 48 k-points, 391 bands, k·p interpolation between the k-points, spin-polarised): 4.7 min on 16 vCPUs (Intel Xeon).", "r²SCAN+U single point with independent-particle optics (48 atoms, 48 k-points, 1 k-point for the optics, 123 empty bands, spin-polarised): 4.8 min on 16 vCPUs (Intel Xeon).", "Together these used 3.1 vCPU-hours."]}}